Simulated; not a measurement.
{"molecule": "GeH(NMe2)", "what": "The cross section and rate for the ionisation of (dimethylamido)hydridogermanium by electrons, with its polarisability, in the gas", "formula": "C2H7GeN", "ligands": {"NMe2": "dimethylamido"}, "about": "Each species is calculated as one molecule in vacuum, in its lowest form found. Molecules are chosen to fill series, and some have never been made.", "series": ["The ions of MH(NMe2), in the gas", "The ions of Ge(NMe2)X, in the gas", "The ions of GeHX, in the gas", "The ions of GeHₙ(NMe2), in the gas", "The ions of GeH₂₋ₙ(NMe2)ₙ, in the gas", "The ions of GeH(NMe2)ₙ, in the gas"], "method": {"structure": "The lowest form found of the neutral, a singlet, from starts that the learned potential OrbMol-v2 proposed. It was relaxed in ωB97X-D3(BJ), in PySCF.", "cross_section": "The binary-encounter-Bethe (BEB) model of Kim and Rudd (Phys. Rev. A 50, 3954), a formula with no fitted constant, on the binding and kinetic energies of Hartree–Fock orbitals from PySCF 2.15.1. Those are in def2-TZVP. The level with the largest share (96%) of the orbital that ωB97X-D3(BJ)'s ion lacks is moved to ωB97M-V's vertical ionisation energy, as is any that lies above that, and the others keep Hartree–Fock's energies, which are often too deep. The rates depend strongly on those levels, so they're rougher than the peak. It's the total over all the ions that a collision gives, but leaves out excitation followed by autoionisation. Orbitals of like energies are listed together. Atoms beyond Ne have that basis uncontracted, and SBKJC core potentials, after Huo and Kim (Chem. Phys. Lett. 319, 576). Ionisation from those cores is left out.", "on_G₀W₀'s_levels": "The same sum, on ωB97X-D3(BJ)'s orbitals in that basis, with their binding energies from PySCF's G₀W₀ (density-fitted, by analytic continuation), and with no level moved. Each estimates a band of the photoelectron spectrum, without spin–orbit coupling, though beyond about 20 eV a real band often breaks up into satellites. Levels that DFT puts deeper than 40 eV only keep DFT's energies, and are marked so. A level's make-up is Löwdin's, in the free atoms' orbitals.", "dipole_and_polarisability": "ωB97M-V without its VV10 term, in PySCF, with all electrons in x2c-TZVPPall and diffuse functions. The polarisability is the electronic part alone, from the dipole in small static fields."}, "checks_against_measurements": ["On 13 measured peak cross sections of main-group molecules (etchants, CO2 and halides of Si, Ga, Ge and Sn), BEB on Hartree–Fock's levels is off by a mean of 1.54 Å² (20.6%), and it misses the limits that were set beforehand (20% in values, 50% in their differences, and 85% of those with the right sign). Its mean signed error is -9.8%, and its largest is 3.71 Å². Its differences between related molecules are 38% off, and 10 of the 11 that are clearly not zero have the right sign. On those 13, BEB on G₀W₀'s levels is off by 22.7%, and misses the limits too. On 7 more (alcohols, oxides of nitrogen and C2H2), which are too few to judge, the two are off by 12.5% and 20.6%, or 16.1% and 19.5% with a rough value for SiMe4.", "The rates, and the cross sections away from the peak, aren't checked.", "On 240 measured photoelectron bands up to 20 eV, of 50 small closed-shell molecules with no metal (matched in order), G₀W₀ is off by a mean of 0.24 eV (1.6%) and at most 1.0 eV, which passes the limit of 3% that was set beforehand. On 58 measured first bands of closed shells, many with heavy atoms, G₀W₀ is off by a mean of 0.15 eV (1.3%) and at most 0.5 eV, which passes the limit of 3% that was set beforehand. Radicals' aren't checked.", "On 16 measured polarisabilities (of hydrides, halides, three metallocenes and OsO4), ωB97M-V is off by a mean of 0.31 Å³ (3.6%), which passes the limit of 6% that was set beforehand, as do its trends. It had no case like this one, so this counts as unchecked."], "vertical_ionisation_energy_eV": {"ωB97M-V": 8.7, "PBE0-D3(BJ)": 8.57, "r²SCAN-D4": 8.51, "B2GP-PLYP-D3(BJ)": 8.61, "CCSD(T)": 8.7}, "Hartree–Fock_orbitals_[binding_eV,kinetic_eV,electrons]": [[8.9, 14.8, 2, "moved to the ionisation energy"], [9.8, 37.1, 2], [12.5, 30.1, 2], [14.1, 34.0, 2], [14.8, 27.6, 2], [15.5, 22.2, 2], [16.5, 33.1, 2], [16.9, 26.1, 2], [18.8, 24.9, 2], [23.2, 36.0, 2], [26.0, 37.1, 2], [32.5, 46.4, 2], [306.1, 435.9, 4], [423.3, 601.9, 2]], "BEB_cross_section_Å²": {"10 eV": 0.392, "12 eV": 1.2, "15 eV": 2.47, "20 eV": 5.03, "30 eV": 8.66, "50 eV": 11.4, "70 eV": 11.8, "100 eV": 11.2, "200 eV": 8.67, "500 eV": 4.98, "1000 eV": 2.99}, "its_peak": {"eV": 68, "Å²": 11.8}, "BEB_rate_coefficient_for_Maxwellian_electrons_m³_per_s": {"kT = 2 eV": {"value": 5.7e-16, "with_the_methods'_highest_and_lowest_ionisation_energies": [5.7e-16, 6.3e-16]}, "kT = 3 eV": {"value": 3.7e-15, "with_the_methods'_highest_and_lowest_ionisation_energies": [3.7e-15, 3.9e-15]}, "kT = 5 eV": {"value": 2e-14, "with_the_methods'_highest_and_lowest_ionisation_energies": [2e-14, 2.1e-14]}, "kT = 10 eV": {"value": 9.1e-14, "with_the_methods'_highest_and_lowest_ionisation_energies": [9.1e-14, 9.3e-14]}}, "on_G₀W₀'s_levels": {"G₀W₀_levels_[binding_eV,kinetic_eV,electrons,make-up]": [[8.8, 15.8, 2, "52% Ge 4p, 23% Ge 4s"], [9.1, 37.1, 2, "63% N 2p"], [11.8, 31.6, 2, "31% H 1s, 30% N 2p"], [13.3, 34.2, 2, "53% C 2p, 32% H 1s"], [14.1, 28.3, 2, "59% C 2p, 38% H 1s"], [14.7, 22.7, 2, "39% C 2p, 32% H 1s"], [15.5, 34.3, 2, "46% C 2p, 28% N 2p"], [15.7, 26.4, 2, "51% C 2p, 25% H 1s"], [17.3, 25.3, 2, "24% N 2p, 24% C 2p"], [20.7, 36.0, 2, "27% H 1s, 22% C 2s"], [23.1, 38.3, 2, "48% C 2s, 31% H 1s"], [27.8, 47.1, 2, "45% N 2s, 24% C 2s"], [280.1, 435.5, 4, "99% C 1s", "DFT's"], [392.3, 601.4, 2, "100% N 1s", "DFT's"]], "BEB_cross_section_Å²": {"10 eV": 0.431, "12 eV": 1.27, "15 eV": 2.74, "20 eV": 5.67, "30 eV": 9.64, "50 eV": 12.5, "70 eV": 12.8, "100 eV": 12.2, "200 eV": 9.36, "500 eV": 5.35, "1000 eV": 3.21}, "its_peak": {"eV": 66, "Å²": 12.9}, "BEB_rate_coefficient_for_Maxwellian_electrons_m³_per_s": {"kT = 2 eV": 6.1e-16, "kT = 3 eV": 4e-15, "kT = 5 eV": 2.2e-14, "kT = 10 eV": 1e-13}, "agreement": "Its first level, at 8.84 eV, is 2% above ωB97M-V's vertical ionisation energy. Its peak is 9% above that on Hartree–Fock's levels, and its rate at kT = 3 eV is 10% above theirs."}, "in_ωB97M-V": {"dipole_moment_D": 1.48, "mean_polarisability_Å³": 10.6}, "atoms_in_ωB97X-D3(BJ)_Å": "Ge 0.000 0.000 0.000; H 0.411 0.771 -1.335; C 1.837 -1.755 1.257; N 1.598 -0.846 0.148; C 2.743 -0.739 -0.737; H 2.687 -1.419 1.865; H 0.955 -1.808 1.898; H 2.064 -2.766 0.895; H 2.524 -0.052 -1.552; H 3.001 -1.719 -1.161; H 3.624 -0.373 -0.192", "run_times": ["ωB97X-D3(BJ) relaxations of a neutral species, with its vibrations, and its single points in four functionals and with spin–orbit coupling, and its ions at that structure, its Hartree–Fock orbitals and its dipole in small fields, in PySCF (11 atoms): 634 s on 4 vCPUs (AMD EPYC).", "ωB97X-D3(BJ) single points of a neutral and its cation, with the neutral's Hartree–Fock orbitals and G0W0 levels, in PySCF (11 atoms): 59 s on 4 vCPUs (Intel Xeon)."]}